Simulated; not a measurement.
{"formula": "CdZn(SCN)4", "space_group": "I-4", "property": "spin–orbit splittings at the band edges", "method": {"name": "r²SCAN with spin–orbit coupling", "program": "dft", "known_error": "In our tests on 11 semiconductors with no atom heavier than tellurium, r²SCAN's split-off energies were typically 5% under the measured ones (in Carrier and Wei, arXiv:cond-mat/0403409), while its gaps are usually too narrow, and its spin splittings have had only one test against measurement (Sakano et al., arXiv:1205.3005)."}, "notes": ["The bands, and so the gap, were made self-consistent with spin–orbit coupling, with no atom moved.", "Coordinates of k are in the reciprocal axes of the conventional cell.", "The remaining notes are on the crystal's structure and ground state.", "The gap in r²SCAN is typically 20 to 30% too narrow, by our tests."], "structure": {"cell": {"a": 11.115, "c": 4.548}, "sites": [["Cd", "2a", 0, 0, 0], ["Zn", "2c", 0, 0.5, 0.25], ["C", "8g", 0.0734, 0.2753, 0.8849], ["N", "8g", 0.0441, 0.3611, 0.0131], ["S", "8g", 0.1178, 0.1571, 0.6993]], "relaxed_in": "r²SCAN", "starting_structure": "a calculated one from the Materials Project"}, "values": {"r²SCAN_gap_without_the_coupling_eV": 3.93, "r²SCAN_gap_with_the_coupling_eV": 3.93, "valence_top_at": "zone-boundary point k = (0.5, 0, 0.5)", "conduction_bottom_at": "Γ", "valence_spin_splitting_meV": 0, "valence_spin_splitting_coefficient_α_eV_Å": "under 0.05", "conduction_spin_splitting_meV": 0, "conduction_spin_splitting_coefficient_α_eV_Å": "under 0.05"}, "ground_state": {"method": "r²SCAN", "program": "dft", "energy_above_hull_meV_per_atom": 271, "magnetic_order": "none"}, "notes_on_the_results": {"notes": ["Without the coupling, neither edge is a threefold level that lies clear of the other bands, so no split-off energy is given.", "Spins at the valence edge: the band's two branches lie within 1 meV of each other. Near the zone-boundary point k = (0.5, 0, 0.5) they have no splitting that is linear in k, or one with a coefficient under 0.05 eV Å. The fit gives about 0.019, which is too small to be resolved here.", "Spins at the conduction edge: the band's two branches lie within 1 meV of each other. Near Γ they have no splitting that is linear in k, or one with a coefficient under 0.05 eV Å. The fit gives about 0.005, which is too small to be resolved here."]}, "run_times": {"this_property": ["r²SCAN+SOC single point with band energies (14 atoms, 45 k-points, with a search for the band edges over many further k-points): 21 s on 16 vCPUs (AMD EPYC)."]}}